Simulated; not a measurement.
{"formula": "CeTbEr2N4", "space_group": "P2/m", "property": "band gap", "method": {"name": "HSE06, without phonons or spin–orbit coupling", "program": "our DFT code", "known_error": "In our tests HSE06 closed several narrow gaps, of up to 0.3 eV, and an optical one of 0.75 eV. A zero can also be false where the real crystal has a lower symmetry."}, "notes": ["The calculation keeps the crystal's symmetry, so it could miss a gap that needs orbitals or charges to order, or atoms to pair.", "The remaining notes are on the crystal's structure and ground state.", "Tb and Er are calculated as trivalent, with their 4f electrons held in the core, so those moments and levels are left out. Their PAW files are pslibrary's, regenerated with an added f projector that was set by agreement with VASP.", "r²SCAN leaves the 4f electron of trivalent Ce at the Fermi level, which can make an insulator a metal. A partly filled 4f shell has several states in r²SCAN, and a calculation can end in one that is up to 0.1 eV per atom above the lowest.", "r²SCAN can give a metal moments that are too large, or that the real one lacks, and can choose the wrong order."], "caution": "Some of these results are doubtful; see the notes after them.", "values": {"band_gap_eV": 0.0}, "structure": {"cell": {"a": 6.006, "b": 3.469, "c": 6.01, "beta": 109.32}, "sites": [["Ce", "1a", 0, 0, 0], ["Tb", "1e", 0.5, 0.5, 0], ["Er", "1f", 0, 0.5, 0.5], ["Er", "1g", 0.5, 0, 0.5], ["N", "2m", 0.2479, 0, 0.7453], ["N", "2n", 0.2535, 0.5, 0.2572]], "relaxed_in": "r²SCAN", "starting_structure": "a calculated one from the Alexandria database"}, "ground_state": {"method": "r²SCAN", "program": "our DFT code", "energy_above_hull_meV_per_atom": 21, "band_gap_eV": 0.0, "magnetic_order_without_the_4f_moments_of_Tb_and_Er": "antiferromagnetic", "kind_of_order_is_decided_in_this_method": false}, "notes_on_the_results": {"notes": ["HSE06 loses the moments that r²SCAN has, so its result is for a state without any.", "The remaining notes are on the crystal's structure and ground state.", "The magnetic order is undecided, since the lowest states are too close to rank with confidence."]}, "run_times": {"this_property": ["Our DFT code, HSE06 single point with band energies (16 atoms, 72 k-points, bands at 8 k-points, spin-polarised): 25 min on 16 vCPUs (Intel Xeon).", "Our DFT code, PBEsol+U single point (16 atoms, 18 k-points, spin-polarised): 29 s on 4 vCPUs (Intel Xeon).", "Our DFT code, HSE06 single point (16 atoms, 72 k-points, spin-polarised): 3.7 min on 16 vCPUs (AMD EPYC).", "Together these used 7.6 vCPU-hours."]}}